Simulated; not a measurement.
{"formula": "Hf2Cr2C3", "space_group": "C2/m", "property": "magnetic moments under pressure", "method": {"name": "r²SCAN, from cells of slightly less and more volume with the shape and atoms relaxed, at 0 K", "program": "dft", "known_error": "In our tests of r²SCAN on three strongly magnetic metals, the net moment's fall with pressure was within 12% of the measured one in two of them, but three times too small in YFe₂, and in 29 crystals whose d ln m/d ln V was 1 or more, another meta-GGA found no magnetic order in half, and typically differed by a factor of two in the rest."}, "notes": ["The values leave out spin–orbit coupling.", "The remaining notes are on the crystal's structure and ground state.", "r²SCAN puts the magnetic metals Cr, Fe and Co too low in energy beside many of their compounds, so one that has been made can seem unstable, most of all where that element is among its competing phases.", "r²SCAN can give a metal moments that are too large, or that the real one lacks, and can choose the wrong order."], "values": {"log_moment_slope_with_log_volume": 3.52, "hydrostatic_bulk_modulus_GPa": 193}, "structure": {"cell": {"a": 10.68, "b": 3.148, "c": 5.21, "beta": 109.52}, "sites": [["Hf", "4i", 0.3898, 0, 0.1638], ["Cr", "4i", 0.1552, 0, 0.3366], ["C", "2a", 0, 0, 0], ["C", "4i", 0.2454, 0, 0.7357]], "relaxed_in": "r²SCAN", "starting_structure": "a calculated one, made by putting other elements into a structure from the Materials Project or the Crystallography Open Database and relaxing it with the learned potential PET-OMat"}, "ground_state": {"method": "r²SCAN", "program": "dft", "energy_above_hull_meV_per_atom": 56, "magnetic_order": "antiferromagnetic"}, "notes_on_the_results": {"notes": ["With 2% less and more volume (steps of 0.02 in ln V), and the shape and atoms relaxed, in the same magnetic order, the pressure changes by +3.99 and −3.72 GPa, which is a bulk modulus of 193 GPa. Each 1% of volume changes a by 0.26%, b by 0.37% and c by 0.34%, and the angles too.", "The integral of the spin density's size, which is 0.51 μB per atom, changes by −7.31% when squeezed and by +6.78% when stretched, so d ln m/d ln V is 3.52."]}, "run_times": {"this_property": ["r²SCAN relaxation in a fixed cell, 7 runs (14 atoms, 540 k-points, spin-polarised): from 35 s (3 steps) to 59 s (4 steps) on 16 vCPUs (AMD EPYC), summing to 5.5 min."]}}